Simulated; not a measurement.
{"formula": "Bi6WO12", "space_group": "R-3", "property": "dielectric response", "method": {"name": "r²SCAN perturbation theory, at 0 K", "program": "dft", "known_error": "In our tests of r²SCAN on salts of Pb or Bi, without spin–orbit coupling, the static permittivity was typically 17% from the measured one and up to 68% (12 crystals), and no electronic permittivity under 10 was compared with a measurement."}, "notes": ["The indices and the reflectance, at normal incidence, hold well below the gap and above the vibrations, and the polarisability is by Clausius and Mossotti's relation. A single permittivity is a mean over directions, and the single index and the reflectance follow from the mean electronic permittivity. The principal indices are listed lowest first, and the birefringence is their spread.", "Tensors have x along a and y in the plane of a and b, and a Born tensor is that of the atom at its site's listed position, with a row for each direction of the field. An element's sites are numbered in the structure's order.", "The listed frequencies are harmonic, at Γ and transverse, with each degenerate set given once. Stability away from Γ wasn't calculated.", "The remaining notes are on the crystal's structure and ground state.", "With spin–orbit coupling a gap in r²SCAN is usually too narrow, so it needn't be nearer the real one than the gap without."], "values": {"static_permittivity": 51.0, "electronic_permittivity": 6.03, "ionic_permittivity": 45.0, "refractive_index": 2.45, "principal_refractive_indices": [2.451, 2.451, 2.461], "birefringence": 0.01, "reflectance_below_the_gap": 0.177, "electronic_polarisability_Å3_per_formula_unit": 44.0, "static_permittivity_tensor": [[34.6, 0, 0], [0, 34.6, 0], [0, 0, 83.8]], "electronic_permittivity_tensor": [[6.01, 0, 0], [0, 6.01, 0], [0, 0, 6.06]], "born_charges_e": [{"site": "Bi", "mean": 4.45, "tensor": [[4.58, 0.07, -0.23], [-0.02, 3.88, -0.04], [-0.08, 0.13, 4.88]]}, {"site": "W", "mean": 9.48, "tensor": [[9.48, -0.33, 0], [0.33, 9.48, 0], [0, 0, 9.47]]}, {"site": "O1", "mean": -3.24, "tensor": [[-1.8, 0.78, -0.44], [0.6, -3.78, 1.56], [-0.62, 1.94, -4.15]]}, {"site": "O2", "mean": -2.78, "tensor": [[-3.53, -0.62, 0.05], [-0.46, -2.51, 0.01], [0.1, -0.36, -2.31]]}], "infrared_active_frequencies_cm-1": [64, 77, 94, 112, 127, 142, 185, 201, 232, 255, 259, 276, 308, 393, 482, 499, 529, 579], "permittivity_that_each_adds": [1.34, 1.73, 8.27, 20.2, 0.71, 0.69, 0.0, 0.76, 3.3, 0.61, 1.81, 3.56, 0.18, 0.03, 0.1, 0.02, 0.61, 1.06], "other_optical_frequencies_cm-1": [68, 71, 95, 96, 135, 144, 159, 199, 224, 280, 310, 343, 377, 405, 483, 529, 617, 813], "highest_polar_longitudinal_frequency_cm-1": 689}, "structure": {"cell": {"a": 10.446, "c": 9.353}, "sites": [["Bi", "18f", 0.0466, 0.2374, 0.6599], ["W", "3a", 0, 0, 0], ["O", "18f", 0.0409, 0.1686, 0.8835], ["O", "18f", 0.0393, 0.1994, 0.3861]], "relaxed_in": "r²SCAN", "starting_structure": "a calculated one from the Alexandria database"}, "ground_state": {"method": "r²SCAN", "program": "dft", "energy_above_hull_meV_per_atom": 13, "magnetic_order": "none"}, "notes_on_the_results": {"notes": ["Of the 45.0 that the ions add to the mean permittivity, 20.2 comes from the vibration at 112 cm⁻¹ (kinetic energy 82% O and 18% Bi) and 8.27 from that at 94 cm⁻¹ (49% O, 27% W and 25% Bi). The lowest vibration that adds 0.1 or more is at 64 cm⁻¹ (82% Bi and 13% W), and adds 1.34. The polar vibrations' mean frequency, weighted by what each adds and taken over inverse squares, is 115 cm⁻¹.", "The lowest optical vibration's kinetic energy is 82% Bi and 13% W, and the highest one's 100% O.", "The structure's symmetry forbids piezoelectricity.", "The remaining notes are on the crystal's structure and ground state.", "Without spin–orbit coupling, a wide gap in r²SCAN of an oxide of Bi is typically within about 10% of the measured edge of absorption."]}, "run_times": {"this_property": ["r²SCAN DFPT Γ-point phonons, permittivity and Born charges with their ground state (19 atoms, 54 k-points, 54-point k-mesh for the density and further k-points of its own for the field's response): 48 s on 16 vCPUs (AMD EPYC).", "r²SCAN DFPT Γ-point phonons with their ground state (19 atoms, 176 k-points): 90 s on 16 vCPUs (AMD EPYC).", "Together these used 37 vCPU-minutes."]}}